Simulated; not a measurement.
{"formula": "KCaP3O9", "space_group": "P-6c2", "property": "Pockels effect", "method": {"name": "r²SCAN perturbation theory for χ⁽²⁾, the Raman tensors, the Born charges and the vibrations at Γ, in a clamped cell at 0 K and at low optical frequency", "program": "The DFT code, with our own scripts for combining those by Veithen, Gonze and Ghosez's formula", "known_error": "In our tests on ten bulk crystals with gaps over 1.5 eV in r²SCAN, a main entry was typically 16% from the measured one and 0.6 to 1.3 times it, but three or four times off against films of AlN and GaN, and other entries were rougher."}, "notes": ["r is in Voigt's notation, with x along a and z along c. Symmetry gives the entries that aren't listed, and all change sign in the inverted crystal.", "Each largest value is over all polarisations of the light and directions of the field. The field's sense, which isn't given, is the one that makes r positive, and its parts' signs follow that.", "A field E changes the refractive index n by −n³rE/2.", "The remaining notes are on the crystal's structure and ground state.", "The gap in r²SCAN is typically 20 to 30% too narrow, by our tests."], "values": {"largest_r_pm_per_V": 0.27, "largest_n3r_pm_per_V": 0.93, "largest_n3r_over_the_permittivity_along_the_field_pm_per_V": 0.18, "of_the_largest_r": {"light_polarised": "along a", "field": "at θ = 90° from z and φ = 90° from x", "electrons_part_pm_per_V": 0.03, "ions_part_pm_per_V": 0.24, "clamped_permittivity_along_the_field": 5.14, "vibrations_that_give_most": [{"frequency_cm-1": 229, "part_pm_per_V": -0.24, "kinetic_energy": "74% on Ca and 18% on O"}, {"frequency_cm-1": 307, "part_pm_per_V": 0.16, "kinetic_energy": "76% on O and 21% on P"}, {"frequency_cm-1": 371, "part_pm_per_V": 0.15, "kinetic_energy": "94% on O"}]}, "r_pm_per_V": {"r22": -0.27}, "electrons_parts_pm_per_V": {"r22": -0.03}, "ions_parts_pm_per_V": {"r22": -0.24}, "refractive_indices_for_light_polarised": {"across c": 1.515, "along c": 1.515}}, "structure": {"cell": {"a": 6.813, "c": 10.429}, "sites": [["K", "2a", 0, 0, 0], ["Ca", "2c", "1/3", "2/3", 0], ["P", "6k", 0.4352, 0.0641, 0.25], ["O", "6k", 0.4402, 0.3016, 0.25], ["O", "12l", 0.0541, 0.3845, 0.1275]], "relaxed_in": "r²SCAN", "starting_structure": "a measured one from the Crystallography Open Database"}, "ground_state": {"method": "r²SCAN", "program": "dft", "energy_above_hull_meV_per_atom": 1, "magnetic_order": "none"}, "notes_on_the_results": {"notes": ["The electrons' response keeps r²SCAN's own gap, which is about 5.9 eV on its k-mesh, though a mesh can miss the band edges. The cell is clamped, as above its acoustic resonances, so the part that a piezoelectric strain adds is left out.", "The product n³r is largest for about the same light and field as r.", "The ratio of n³r to the clamped permittivity along the field is largest for about the same light and field as r."]}, "run_times": {"this_property": ["r²SCAN DFPT Raman tensors and χ⁽²⁾ with their ground state (28 atoms, 18 k-points, further k-points of its own for the field's response): 35 s on 16 vCPUs (AMD EPYC).", "r²SCAN DFPT Γ-point phonons, permittivity and Born charges with their ground state (28 atoms, 48 k-points, further k-points of its own for the field's response): 70 s on 16 vCPUs (AMD EPYC).", "Together these used 28 vCPU-minutes."]}}